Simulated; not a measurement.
{"material": "amorphous Ge₀.₉Al₀.₁O₁.₉₅ on GaN", "family": "amorphous insulators on GaN and silicon carbide", "design": {"channel": "GaN", "host": "Ge", "guest": "Al", "share": 0.1, "nitrogen": 0}, "what": "one cell of amorphous Ge₀.₉Al₀.₁O₁.₉₅", "formula": "Al4Ge35O76", "method": "Quenched from the melt with the learned potential PET-MAD, which also gave the vibrations, and relaxed with its cell in r²SCAN (our DFT code). The gap with vibrations is from one snapshot, so its difference from the gap at rest is noisy. A gap is at Γ. It passes over one filled level for every 20 anions, and up to as many empty ones that are spread over fewer than ten atoms. The optical permittivity is from r²SCAN in VASP.", "check_against_measurements": {"summary": "Barriers for holes were compared with 18 photoemission values from three groups, mostly of simple oxides on GaN. A change of insulator within one group's values was 0.63 eV off, against 1.03 eV for predicting no change, but among the metal oxides alone it was hardly better than predicting no change. Barriers for electrons failed the same check (1.6 eV off, no better than no change), and oxynitrides, the interface's own dipole and the other properties are unchecked.", "properties": {"barrier for holes": {"bar": "missed, with an error in a change of 0.63 eV, where 0.5 was allowed and predicting no change gives 1.03", "least_change_taken_as_resolved": "0.65 eV"}}, "failed": {"barrier for electrons": "an error in a change of 1.63 eV, against a bar of 0.50 and 1.60 for predicting no change"}}, "known_limit": "Against 12 measured cases on GaN and SiC, ten of this method's conduction edges were within about 0.8 eV, as often high as low. MgO's was about 3 eV too low, and that of an oxide of Al and Ti 1.5 eV too high. So a change in the barrier for electrons between insulators was no better than predicting none.", "caveats": ["By our own rule, a cell is partly crystallised if its cations' strongest Bragg peak is over half a perfect crystal's. Glassy ones have 0.15 to 0.4 of it, and some lie between.", "The hybrid's gaps of these glasses can miss those of real films by about 2 eV either way. Silica's is 9.9 eV against a measured 8.9 (Afanas'ev and Stesmans, 2000), and MgO's barriers on GaN are 2.3 eV for holes and 0.1 for electrons, against a measured 1.2 and 2.8 (Supardan and colleagues, 2019)."], "quench_ps": 13.8, "partly_crystallised": false, "density_g_cm3": 3.372, "optical_permittivity_zz": 2.501, "gap_ev": {"r2scan": 3.337, "hse06": 4.529, "dielectric_dependent_pbe0": 6.874, "dielectric_dependent_pbe0_with_vibrations": 6.418}, "cations": {"Al": {"anions_around": 4.25, "median_bond_angstrom": 1.751}, "Ge": {"anions_around": 4.029, "median_bond_angstrom": 1.747}}, "largest_force_left_ev_angstrom": 0.037, "structure_from_learned_potential": {"lattice_angstrom": [[12.425, 0.0, 0.0], [0.0, 12.425, 0.0], [0.0, 0.0, 12.425]], "sites_fractional": [["Ge", 0.7684, 0.3084, 0.7859], ["O", 0.233, 0.1693, 0.3396], ["O", 0.1911, 0.4466, 0.875], ["O", 0.7236, 0.7111, 0.0113], ["O", 0.4767, 0.6756, 0.3599], ["O", 0.9111, 0.996, 0.8961], ["Ge", 0.2674, 0.5521, 0.1436], ["Al", 0.7557, 0.5529, 0.7168], ["O", 0.2341, 0.2362, 0.9474], ["Ge", 0.6016, 0.6421, 0.021], ["O", 0.8033, 0.4173, 0.7131], ["O", 0.3839, 0.5351, 0.2142], ["Ge", 0.7457, 0.68, 0.4856], ["Ge", 0.2147, 0.0827, 0.5829], ["O", 0.2505, 0.0085, 0.9373], ["O", 0.865, 0.0105, 0.67], ["O", 0.6697, 0.0752, 0.0414], ["Ge", 0.8863, 0.5232, 0.158], ["O", 0.2175, 0.0634, 0.7217], ["O", 0.7865, 0.9746, 0.455], ["Ge", 0.508, 0.5886, 0.2542], ["Ge", 0.2776, 0.5582, 0.8808], ["O", 0.1114, 0.3874, 0.3538], ["O", 0.2203, 0.4176, 0.1426], ["Ge", 0.933, 0.7262, 0.3265], ["Ge", 0.8046, 0.2861, 0.2473], ["O", 0.1829, 0.3815, 0.5834], ["O", 0.0835, 0.0284, 0.2405], ["O", 0.823, 0.6238, 0.8161], ["O", 0.4025, 0.5176, 0.8315], ["O", 0.5865, 0.0785, 0.411], ["O", 0.5125, 0.1154, 0.1982], ["O", 0.9859, 0.8369, 0.2585], ["O", 0.9944, 0.4369, 0.1635], ["Ge", 0.3117, 0.7435, 0.7131], ["Ge", 0.0026, 0.939, 0.1672], ["O", 0.5735, 0.4713, 0.2866], ["O", 0.0993, 0.1637, 0.5614], ["O", 0.0883, 0.2405, 0.1793], ["Ge", 0.5506, 0.1496, 0.0682], ["Ge", 0.1747, 0.6715, 0.3539], ["O", 0.7607, 0.4016, 0.4547], ["Ge", 0.3043, 0.1227, 0.9938], ["O", 0.6448, 0.2515, 0.7286], ["O", 0.698, 0.0507, 0.8276], ["O", 0.9364, 0.7653, 0.9502], ["Ge", 0.5052, 0.6107, 0.7947], ["Al", 0.6986, 0.4696, 0.3476], ["O", 0.2308, 0.6596, 0.7961], ["O", 0.2364, 0.7918, 0.3686], ["Al", 0.292, 0.8491, 0.4848], ["Ge", 0.7778, 0.0762, 0.1317], ["Ge", 0.339, 0.2272, 0.4048], ["Ge", 0.7794, 0.0559, 0.5672], ["O", 0.0903, 0.2832, 0.7616], ["Ge", 0.5717, 0.1748, 0.3109], ["O", 0.7914, 0.4313, 0.2272], ["O", 0.6726, 0.2723, 0.2971], ["Ge", 0.8383, 0.0625, 0.7992], ["Ge", 0.1706, 0.1337, 0.2165], ["Ge", 0.8536, 0.3039, 0.4806], ["O", 0.2791, 0.1124, 0.1316], ["Ge", 0.8386, 0.6631, 0.9448], ["O", 0.174, 0.6255, 0.2191], ["O", 0.8768, 0.9815, 0.1164], ["O", 0.6175, 0.5432, 0.753], ["O", 0.3185, 0.1861, 0.5445], ["O", 0.5221, 0.6864, 0.9142], ["O", 0.4312, 0.8628, 0.4758], ["O", 0.2517, 0.7674, 0.5923], ["O", 0.7892, 0.6131, 0.5966], ["O", 0.5526, 0.6717, 0.148], ["O", 0.2317, 0.5717, 0.4424], ["O", 0.4434, 0.6937, 0.6994], ["O", 0.6116, 0.5004, 0.0171], ["O", 0.2778, 0.6043, 0.0143], ["Ge", 0.1994, 0.4391, 0.4472], ["O", 0.7263, 0.0584, 0.2604], ["O", 0.0965, 0.8876, 0.8225], ["Ge", 0.2095, 0.3145, 0.8342], ["O", 0.8723, 0.5463, 0.0219], ["O", 0.6318, 0.7576, 0.521], ["O", 0.9658, 0.3471, 0.5572], ["O", 0.8447, 0.766, 0.4259], ["O", 0.3257, 0.868, 0.7809], ["O", 0.6451, 0.0436, 0.613], ["O", 0.3169, 0.2957, 0.744], ["O", 0.802, 0.193, 0.5492], ["O", 0.5795, 0.2871, 0.0756], ["O", 0.3234, 0.3655, 0.4504], ["O", 0.5025, 0.3387, 0.8773], ["O", 0.4452, 0.1215, 0.9797], ["O", 0.4653, 0.2517, 0.3609], ["Ge", 0.1071, 0.375, 0.2113], ["Ge", 0.2213, 0.9537, 0.8124], ["O", 0.8811, 0.6443, 0.2234], ["O", 0.8307, 0.209, 0.1342], ["O", 0.4779, 0.1419, 0.7489], ["O", 0.8975, 0.2613, 0.3498], ["Ge", 0.6072, 0.3721, 0.9666], ["O", 0.6128, 0.8623, 0.3276], ["Ge", 0.0727, 0.2878, 0.6224], ["Ge", 0.999, 0.8869, 0.9249], ["Ge", 0.5336, 0.7869, 0.4238], ["Al", 0.3282, 0.3254, 0.6024], ["O", 0.7128, 0.6034, 0.3747], ["O", 0.0681, 0.9134, 0.0457], ["O", 0.8626, 0.2024, 0.7899], ["O", 0.7337, 0.3339, 0.9198], ["Ge", 0.6126, 0.1076, 0.7315], ["O", 0.2336, 0.9785, 0.4994], ["O", 0.0393, 0.6603, 0.3902], ["Ge", 0.6768, 0.9781, 0.3664], ["Ge", 0.4871, 0.2879, 0.7488], ["O", 0.4653, 0.3505, 0.6263]]}, "structure_after_r2scan": {"lattice_angstrom": [[12.351, -0.169, -0.259], [-0.169, 12.282, 0.439], [-0.259, 0.439, 12.572]], "sites_fractional": [["Ge", 0.7729, 0.3115, 0.7966], ["O", 0.2492, 0.1789, 0.3281], ["O", 0.1962, 0.4372, 0.8774], ["O", 0.7312, 0.7062, 0.0222], ["O", 0.4616, 0.682, 0.3341], ["O", 0.9337, 0.0024, 0.8977], ["Ge", 0.2487, 0.5737, 0.1302], ["Al", 0.7509, 0.5602, 0.7223], ["O", 0.237, 0.2202, 0.9385], ["Ge", 0.6041, 0.6408, 0.0163], ["O", 0.8071, 0.4289, 0.728], ["O", 0.3625, 0.5317, 0.2042], ["Ge", 0.7357, 0.6743, 0.4785], ["Ge", 0.2133, 0.0818, 0.5826], ["O", 0.2724, 0.9911, 0.9364], ["O", 0.8579, 0.0108, 0.6864], ["O", 0.6676, 0.0704, 0.0709], ["Ge", 0.8746, 0.5227, 0.1607], ["O", 0.2174, 0.0568, 0.7202], ["O", 0.7803, 0.9496, 0.4892], ["Ge", 0.4908, 0.5849, 0.2448], ["Ge", 0.2744, 0.5582, 0.8778], ["O", 0.1217, 0.3817, 0.343], ["O", 0.1737, 0.4515, 0.1185], ["Ge", 0.9252, 0.723, 0.3215], ["Ge", 0.8062, 0.2952, 0.2515], ["O", 0.1882, 0.3836, 0.5685], ["O", 0.0922, 0.0283, 0.245], ["O", 0.8104, 0.6394, 0.8199], ["O", 0.4054, 0.5227, 0.8508], ["O", 0.6124, 0.0645, 0.4166], ["O", 0.5091, 0.1176, 0.2163], ["O", 0.9724, 0.8435, 0.2582], ["O", 0.959, 0.4107, 0.1915], ["Ge", 0.3096, 0.7417, 0.7015], ["Ge", 0.0078, 0.9464, 0.1666], ["O", 0.5527, 0.4663, 0.2906], ["O", 0.0985, 0.1645, 0.5571], ["O", 0.098, 0.2426, 0.1669], ["Ge", 0.5523, 0.1477, 0.0868], ["Ge", 0.1703, 0.6834, 0.3382], ["O", 0.753, 0.3984, 0.4559], ["Ge", 0.3103, 0.1097, 0.9943], ["O", 0.6489, 0.253, 0.7351], ["O", 0.7047, 0.0514, 0.8456], ["O", 0.9414, 0.7649, 0.959], ["Ge", 0.5065, 0.6123, 0.7943], ["Al", 0.6836, 0.4647, 0.3467], ["O", 0.2257, 0.6481, 0.775], ["O", 0.2202, 0.8097, 0.3589], ["Al", 0.2886, 0.8587, 0.4711], ["Ge", 0.7883, 0.0806, 0.1475], ["Ge", 0.3456, 0.231, 0.4112], ["Ge", 0.7652, 0.0463, 0.5809], ["O", 0.0969, 0.282, 0.7514], ["Ge", 0.574, 0.1703, 0.3276], ["O", 0.7694, 0.4386, 0.2268], ["O", 0.6745, 0.2682, 0.3007], ["Ge", 0.8431, 0.0658, 0.8092], ["Ge", 0.1806, 0.1353, 0.212], ["Ge", 0.8463, 0.2998, 0.4836], ["O", 0.2797, 0.1012, 0.1287], ["Ge", 0.8387, 0.6656, 0.9479], ["O", 0.1718, 0.6585, 0.2014], ["O", 0.8927, 0.008, 0.1043], ["O", 0.6121, 0.5402, 0.7539], ["O", 0.3167, 0.1905, 0.5489], ["O", 0.538, 0.6958, 0.9008], ["O", 0.4272, 0.8657, 0.4492], ["O", 0.2517, 0.7709, 0.5788], ["O", 0.7818, 0.6177, 0.5979], ["O", 0.5411, 0.6619, 0.133], ["O", 0.2391, 0.5781, 0.4194], ["O", 0.4404, 0.6918, 0.6923], ["O", 0.6222, 0.4998, 0.0092], ["O", 0.2666, 0.6216, 0.9983], ["Ge", 0.2088, 0.4423, 0.4316], ["O", 0.7765, 0.0384, 0.2813], ["O", 0.1045, 0.8767, 0.8345], ["Ge", 0.2158, 0.3112, 0.8284], ["O", 0.8811, 0.5447, 0.0244], ["O", 0.619, 0.7462, 0.5053], ["O", 0.96, 0.3456, 0.5601], ["O", 0.839, 0.76, 0.4163], ["O", 0.3265, 0.8591, 0.7748], ["O", 0.6337, 0.0405, 0.6322], ["O", 0.3214, 0.3014, 0.7409], ["O", 0.7908, 0.1847, 0.5502], ["O", 0.5817, 0.2876, 0.0812], ["O", 0.3338, 0.3714, 0.444], ["O", 0.5062, 0.338, 0.8757], ["O", 0.4519, 0.1154, 0.9929], ["O", 0.4807, 0.2372, 0.3966], ["Ge", 0.0937, 0.3747, 0.2045], ["Ge", 0.2295, 0.9439, 0.8147], ["O", 0.8757, 0.6448, 0.2175], ["O", 0.8279, 0.2202, 0.144], ["O", 0.4797, 0.1414, 0.7607], ["O", 0.8958, 0.2661, 0.3598], ["Ge", 0.6116, 0.37, 0.9667], ["O", 0.6162, 0.8645, 0.317], ["Ge", 0.0763, 0.2877, 0.6139], ["Ge", 0.0107, 0.8869, 0.9333], ["Ge", 0.5246, 0.7868, 0.4031], ["Al", 0.3328, 0.3293, 0.5999], ["O", 0.7014, 0.5996, 0.3706], ["O", 0.0771, 0.9131, 0.0557], ["O", 0.8678, 0.208, 0.7986], ["O", 0.7364, 0.3274, 0.9275], ["Ge", 0.6138, 0.1057, 0.7465], ["O", 0.2392, 0.9889, 0.4957], ["O", 0.0373, 0.6522, 0.3769], ["Ge", 0.6967, 0.9642, 0.373], ["Ge", 0.4947, 0.2892, 0.7501], ["O", 0.4712, 0.3546, 0.6253]]}, "run_times": ["r²SCAN and HSE06 on the channel's crystal in our DFT code (4 atoms): 11 s on 16 vCPUs (Intel Xeon).", "melt, quench and vibrations of the glass with PET-MAD, 6 runs (115 atoms): 907 to 3,920 s each on 4 vCPUs (AMD EPYC, Intel Xeon).", "r²SCAN relaxation of the glass in our DFT code, 6 runs (115 atoms): 128 to 476 s each on 16 vCPUs (AMD EPYC, Intel Xeon).", "levels of the glass in our DFT code, once with HSE06 and twice with dielectric-dependent PBE0, 6 runs (115 atoms): 392 to 1,211 s each on 16 vCPUs (AMD EPYC).", "melt and quench of the insulator on the channel with PET-MAD, 10 runs (295 atoms): 743 to 2,589 s each on 16 vCPUs (AMD EPYC, Intel Xeon).", "r²SCAN relaxation of the stack in our DFT code, 10 runs (385 atoms): 401 to 747 s each on 16 vCPUs (AMD EPYC)."]}